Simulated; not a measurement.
{"formula": "K2LiCaI5", "space_group": "Cmc2_1", "property": "relaxed structure and formation energy", "method": {"name": "r²SCAN+rVV10", "program": "our DFT code"}, "notes": ["The values with spin–orbit coupling rest on a further run, with no atom moved. All the others leave it out. In our tests on six compounds, our DFT code and VASP differed by 0.01 eV per atom on average in the coupling's effect on the formation energy.", "The hull is built from a list of measured and predicted phases of these elements, in the same method. Most of those were relaxed by a learned potential and then loosely by DFT, which in a few left the potential's cell as it was.", "A label such as K1 counts that element's sites, in the structure's order.", "The formation energy is relative to bcc K, bcc Li, fcc Ca and solid I₂.", "Our list of phases has no other structure of this formula, so none was compared.", "The gap of a halide in r²SCAN+rVV10 is typically 25 to 35% too narrow, by our tests.", "With spin–orbit coupling a gap in r²SCAN+rVV10 is usually too narrow, so it needn't be nearer the real one than the gap without."], "values": {"formation_energy_eV_per_atom": -1.678, "energy_above_hull_meV_per_atom": 1, "cohesive_energy_eV_per_atom": 3.12, "band_gap_eV": 3.94, "gap_is_direct": false, "least_direct_gap_eV": 3.98, "density_g_per_cm3": 3.71, "volume_Å3_per_atom": 37.74, "magnetic_order": "none", "formation_energy_with_spin_orbit_eV_per_atom": -1.661, "band_gap_with_spin_orbit_eV": 3.66, "least_direct_gap_with_spin_orbit_eV": 3.71, "dimensions_of_bonding": 3, "is_polar": true, "nearest_neighbours_Å": {"Li–I": 2.66, "Ca–I": 3.08, "K–I": 3.46}, "neighbours": {"K1": "8 I at 3.46 to 4.02 Å", "K2": "7 I at 3.46 to 3.72 Å", "Li": "4 I (1 at 2.66, 2 at 2.74 and 1 at 2.91 Å) [LiI₄, with angles of 99, 101, 115 and 118°]", "Ca": "6 I at 3.08 to 3.18 Å [CaI₆ octahedron, angles 86 to 94°]", "I1": "2 Li at 2.74 Å (115° apart), 1 Ca at 3.11 Å and 1 K at 3.84 Å", "I2": "2 Ca at 3.15 Å (94° apart) and 3 K (1 at 3.64 and 2 at 3.67 Å)", "I3": "1 Li at 2.91 Å, 2 Ca at 3.18 Å and 3 K (1 at 3.72 and 2 at 4.02 Å)", "I4": "1 Ca at 3.08 Å and 4 K (2 at 3.54 and 2 at 3.55 Å)", "I5": "1 Li at 2.66 Å and 4 K at 3.46 Å"}, "lowest_mixture_of_other_formulas": [{"formula": "KCaI3", "space_group": "Cmcm", "share_of_atoms": 0.556, "formation_energy_eV_per_atom": -1.798, "structure_is_from": "the Materials Project"}, {"formula": "K2LiI3", "space_group": "Pnma", "share_of_atoms": 0.333, "formation_energy_eV_per_atom": -1.585, "structure_is_from": "Alexandria"}, {"formula": "LiI", "space_group": "Fm-3m", "share_of_atoms": 0.111, "formation_energy_eV_per_atom": -1.365, "structure_is_from": "the Materials Project"}], "energy_above_that_mixture_meV_per_atom": 1}, "structure": {"cell": {"a": 4.625, "b": 20.062, "c": 14.642}, "sites": [["K", "4a", 0, 0.1081, 0], ["K", "4a", 0, 0.1253, 0.3589], ["Li", "4a", 0, 0.4456, 0.2493], ["Ca", "4a", 0, 0.2041, 0.6596], ["I", "4a", 0, 0.0491, 0.6495], ["I", "4a", 0, 0.2891, 0.0137], ["I", "4a", 0, 0.307, 0.3076], ["I", "4a", 0, 0.3569, 0.6762], ["I", "4a", 0, 0.5034, 0.4126]], "relaxed_in": "r²SCAN+rVV10", "before_relaxation": {"source": "a calculated one from the Alexandria database", "space_group": "Cmc2_1", "cell": {"a": 4.682, "b": 20.652, "c": 15.314}, "sites": [["K", "4a", 0, 0.1006, 0], ["K", "4a", 0, 0.1249, 0.346], ["Li", "4a", 0, 0.4368, 0.2356], ["Ca", "4a", 0, 0.2083, 0.6419], ["I", "4a", 0, 0.0558, 0.6369], ["I", "4a", 0, 0.2842, 0.0006], ["I", "4a", 0, 0.3032, 0.283], ["I", "4a", 0, 0.3577, 0.6654], ["I", "4a", 0, 0.4994, 0.3916]]}}, "notes_on_the_results": {"notes": ["DFT reaches this structure both by itself and after a learned potential has taken the relaxation's first steps. No distortion of lower symmetry was looked for, except any that an order of spins or orbitals brings, so the crystal may be unstable against one.", "Through its 4 I, Li shares edges with 2 Ca, and corners with 2 Li (Li–I–Li 115°). Through its 6 I, Ca shares edges with 2 Li and 2 Ca. That count leaves out K.", "No moments survive from a start with parallel spins.", "The band gap is indirect, from Γ to the zone-boundary point k = (0, 1, 0). The least direct gap lies at Γ. Here k is in the reciprocal axes of the conventional cell."], "on_the_method": {"known_error": "On compounds with a large volume per atom in our tests, it missed measured formation enthalpies by 0.06 eV per atom and volumes by 1.7% on average. Its competing phases and elements may have used any of our builds. Put on one zero, their energies agreed within 0.13 meV per atom in nine of ten, but about one magnetic run in fifty ended in another state."}}, "run_times": {"relaxation_and_ground_state": ["The learned potential PET-MAD, first guess at the structure, which DFT may not use (18 atoms): 14 s on 4 vCPUs (AMD EPYC).", "Our DFT code, r²SCAN+rVV10 single point, 2 runs (18 atoms, 20 k-points, spin-polarised): 14 to 18 s each on 16 vCPUs (Intel Xeon).", "Our DFT code, r²SCAN+rVV10 single point (18 atoms, 10 k-points): 18 s on 4 vCPUs (Intel Xeon).", "Our DFT code, r²SCAN+rVV10 relaxation, 3 runs (18 atoms): from 16 s (10 k-points, 5 steps) to 29 s (20 k-points, 6 steps) on 16 vCPUs (Intel Xeon), summing to 70 s.", "Our DFT code, r²SCAN+rVV10 single point with band energies, 2 runs (18 atoms, 20 k-points): 14 s (bands at 10 k-points) and 24 s (bands at 27 k-points) on 16 vCPUs (Intel Xeon).", "Our DFT code, r²SCAN+rVV10+SOC single point with band energies, 2 runs (18 atoms, 10 k-points): 31 s (bands at 9 k-points) and 59 s (with a search for the band edges over many further k-points) on 16 vCPUs (Intel Xeon).", "Together these used 63 vCPU-minutes."]}}